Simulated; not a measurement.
{"formula": "Ce2Rh2Tl", "space_group": "P4/mbm", "property": "electric field gradients and quadrupole couplings", "method": {"name": "r²SCAN", "program": "dft", "known_error": "In our tests on 74 crystals, none a known magnet or with a U, 83 quadrupole couplings lay typically 10% from the measured ones, but small ones can be far off, and in four salts with nearly degenerate d orbitals Fe's Mössbauer splittings were mostly 1.6 to 3 times too large."}, "notes": ["The gradients are for atoms at rest. Vzz is the tensor's principal value of largest size.", "Spin–orbit coupling is left out, which can move the gradients at and beside Ce and Tl. In our tests it moved some heavy elements' by next to nothing, and Bi's in Bi₂Se₃ by over half.", "We haven't compared a gradient at Tl with measurement, so the known error doesn't cover it.", "The gradients are those of the magnetic state, whose order, uneven filling of the orbitals or slight distortion can give a site a gradient or an asymmetry that the structure's symmetry forbids. Where it makes a site's atoms differ, the largest is given.", "The remaining notes are on the crystal's structure and ground state.", "r²SCAN leaves the 4f electron of trivalent Ce at the Fermi level, which can make an insulator a metal. A partly filled 4f shell has several states in r²SCAN, and a calculation can end in one that is up to 0.1 eV per atom above the lowest."], "caution": "Some of these results are doubtful; see the notes after them.", "values": {"sites": {"Ce": {"Vzz_1e21_V_per_m2": null}, "Rh": {"Vzz_1e21_V_per_m2": 9.8, "asymmetry": 0.88, "Vzz_axis": "along c"}, "Tl": {"Vzz_1e21_V_per_m2": 18.9, "asymmetry": 0.0}}}, "structure": {"cell": {"a": 7.706, "c": 3.664}, "sites": [["Ce", "4g", 0.1718, 0.6718, 0], ["Rh", "4h", 0.3655, 0.8655, 0.5], ["Tl", "2b", 0, 0, 0.5]], "relaxed_in": "r²SCAN", "starting_structure": "a calculated one from the Alexandria database"}, "ground_state": {"method": "r²SCAN", "program": "dft", "energy_above_hull_meV_per_atom": 0, "magnetic_order": "antiferromagnetic", "kind_of_order_is_decided_in_this_method": false}, "notes_on_the_results": {"notes": ["In 10²¹ V/m², Vzz comes out as −2.66 (asymmetry 0.54) at Ce. That isn't given as a value, since the f shell may be partly filled, and this calculation can't be relied on for which of its orbitals are filled.", "By Löwdin's projections, Rh's d orbitals hold 8.35 electrons, and dxy + dx²−y² − (dxz + dyz)/2 − dz² is −0.02, with z along the axis of Vzz. These counts move charge from anions to cations, so they compare only between sites with like neighbours, and to about 0.03 electron. A positive imbalance makes Vzz more positive, but uneven p orbitals, which aren't counted, often outweigh it.", "At Tl, a coarser mesh of k-points may change the gradient by up to a quarter, or by 0.04 × 10²¹ V/m² where it is small.", "Where the asymmetry is near 1, Vzz's sign and axis say little.", "The remaining notes are on the crystal's structure and ground state.", "The magnetic order is undecided, since the lowest states are too close to rank with confidence. DFT often gives a metal weak moments that the real one lacks, so this one's may not be real.", "Spin–orbit coupling takes the ground state's largest spin moment from 0.27 to 0.12 μB."]}, "run_times": {"this_property": ["r²SCAN single point with electric field gradients, 2 runs (20 atoms, spin-polarised): 72 s (224 k-points) and 4.3 min (450 k-points) on 16 vCPUs.", "r²SCAN single point (20 atoms, 224 k-points, spin-polarised): 2.3 min on 16 vCPUs (Intel Xeon).", "Together these used 2.1 vCPU-hours."]}}